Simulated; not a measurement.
{"film": "amorphous In–Ga–Zn oxide (In:Ga:Zn = 2:1:2)", "defect": "one H in an oxygen vacancy", "method": "Plane-wave PAW DFT in VASP 6.6.1, with the potentials In_d, Ga_d_GW, Zn, O and H, at 450 eV, in a periodic amorphous cell of about 72 metal atoms, made self-consistent at the one k-point (¼, ¼, ¼). Each run begins with a rough one in PBEsol, which in a charged cell gives a BRMIX warning, as it starts from neutral atoms. Every run is a single point at a structure that r²SCAN relaxed in our DFT code, in a cell that a learned potential had quenched. A defect's structure is a minimum from a search about one site. It needn't be the lowest there, nor its charge the stable one. The cell has one defect for about 100 O, and a uniform background cancels any charge. Its O are matched to the perfect film's by the least movement, which also names any vacant site, and a distance from the defect is from the nearest of that site and its H. r²SCAN and LAK are meta-GGAs, and HSE06 is a screened hybrid. A hyperfine coupling, as ESR or ENDOR sees it, is between the cell's one unpaired electron and a nucleus, with the atoms at rest, scalar relativity and no spin–orbit coupling. It has an isotropic (Fermi contact) part and a dipolar one, and its principal values include both. The core's polarisation is included for O, and left out for the metals. The nuclear g-factors are 5.586 for ¹H, −0.758 for ¹⁷O, 1.231 for ¹¹⁵In, 1.344 for ⁶⁹Ga and 0.350 for ⁶⁷Zn, from PySCF's table. An atom's spin is that within its own sphere, so the atoms' spins add up to less than one, and H's small sphere holds only about 37% of a neutral H atom's. The spread is the share of the atoms over which the spin lies, by the participation ratio of their spins' sizes. The pattern's standard deviation is that in field of all the ESR lines together, resolved splittings included, from the couplings of all the cell's In, Ga and H, taken as those isotopes, over all directions, at a g of 2 and in a much greater field. It isn't one line's width, and where one nucleus gives most of it, ESR may see separate lines. In, Ga and Zn count as bonded to O within 2.65, 2.35 and 2.5 Å, and to H within 2.45, 2.2 and 2.25, and H to O within 1.3.", "film's_making": "The film is modelled by 7 cubic, periodic and stoichiometric cells of 161 atoms, with no surface and no hydrogen of their own. A learned potential cooled each from a melt, at 10 K/ps from 1,900 to 700 K, at no pressure. 1 more of this film's cells was dropped for beginning to crystallise. r²SCAN relaxed the cells to zero pressure, though a cube keeps a shear stress of about 1 GPa, and aged them: it put a vacancy (neutral, and +2) or a proton at each O, or a hydride beside each metal atom, relaxed, undid that and relaxed again, and kept any form that was over 0.04 eV lower with no O–O or metal–metal bond. A wider search can still find lower ones. A sputtered or ALD film isn't made so, and its structure may differ.", "known_errors": "Such a form is almost never the stable one, and many sites have none. Of about 2,100, 99% lay over the mean of the two neighbouring charges in HSE06, and a neutral H atom by 1.7 to 3.2 eV. In eight small radicals in r²SCAN, each element's largest principal values were on average within 3% of those of PySCF with all electrons. In another, whose spin lies in a p orbital of O, r²SCAN's isotropic part there was 50% too large, and HSE06's 4%. At a Zn with spin in its d shell, the core's term that is left out can exceed the isotropic coupling. In six defects' cells in r²SCAN, four k-points moved the largest isotropic coupling by at most 3%, though in three the gap closed, so a larger cell, which wasn't tried, might not hold the electron so. LAK's and HSE06's values are at r²SCAN's structure, and would differ at their own. No second code has repeated a film.", "lab_check": "Against the largest principal values at ten nuclei, of interstitial Zn in ZnSe, H in CaF₂, muonium in MgO and the radicals ZnH, GaO and InO, HSE06's median miss was 5%, with eight within 30%, which passes our bars of 15% and three quarters. r²SCAN's was 5%, and LAK's 6%. But the only Ga and In among them, in GaO and InO, were 46 and 68% too small in HSE06, 30 and 44% in r²SCAN, and 10 and 12% in LAK. We found no measured coupling of a vacancy, or in a film.", "series": "Hyperfine couplings: single H atoms in oxygen vacancies in amorphous In–Ga–Zn oxide (In:Ga:Zn = 2:1:2)", "cell": {"name": "cell 5, site 157", "atoms_with_no_defect": "In28 Ga14 Zn28 O91", "side_Å": 12.76, "film's_density_g/cm³": 6.03}, "charge": "0", "hydrogen_is": "H on metal", "metals_about_the_vacant_site_in_the_perfect_film": "InGaZn", "electrons": "one more than O²⁻, OH⁻, H⁻ and H₂ need", "spin's_spread": {"r²SCAN": 0.077, "LAK": 0.072, "HSE06": 0.066}, "atom_with_the_most_spin_in_its_sphere": {"r²SCAN": "In 9", "LAK": "In 9", "HSE06": "In 9"}, "nuclei,_which_are_any_H_and_the_atoms_with_the_most_spin_or_contact_density": [{"nucleus": "¹H of atom 160", "neighbours_(and_how_many_O_each_metal_has)": "Zn at 1.64 Å (3 O), Ga at 1.66 Å (4 O), In at 2.23 Å (4 O); nearest O at 2.33 and 2.48 Å", "spin_in_s,_p_and_d": {"r²SCAN": "0.005 0.000 0.000", "LAK": "0.004 0.000 0.000", "HSE06": "0.004 0.000 0.000"}, "isotropic_coupling_MHz": {"r²SCAN": 19.7, "LAK": 17.6, "HSE06": 17.1}, "principal_values_MHz": {"r²SCAN": [17.9, 18.9, 22.3], "LAK": [15.7, 16.7, 20.3], "HSE06": [15.1, 16.1, 20.1]}}, {"nucleus": "¹¹⁵In of atom 9", "neighbours": "O at 2.07, 2.10, 2.12 and 2.20 Å; nearest metal In at 3.13 Å", "from_the_defect_Å": 2.05, "in_the_perfect_film": "O at 2.06, 2.06, 2.08, 2.10 and 2.35 Å; nearest metal In at 3.22 Å", "moved_from_there_Å": 0.11, "spin_in_s,_p_and_d": {"r²SCAN": "0.063 0.039 0.008", "LAK": "0.064 0.044 0.007", "HSE06": "0.072 0.040 0.010"}, "isotropic_coupling_MHz": {"r²SCAN": 1930, "LAK": 1855, "HSE06": 2023}, "principal_values_MHz": {"r²SCAN": [1878, 1881, 2029], "LAK": [1797, 1800, 1968], "HSE06": [1967, 1970, 2133]}}, {"nucleus": "¹¹⁵In of atom 12", "neighbours": "O at 2.05, 2.08, 2.18 and 2.24 Å; H at 2.23 Å; nearest metal In at 3.13 Å", "from_the_defect_Å": 1.89, "in_the_perfect_film": "O at 2.04, 2.04, 2.10, 2.14 and 2.29 Å; nearest metal Zn at 3.17 Å", "moved_from_there_Å": 0.2, "spin_in_s,_p_and_d": {"r²SCAN": "0.023 0.039 0.019", "LAK": "0.024 0.045 0.018", "HSE06": "0.029 0.041 0.019"}, "isotropic_coupling_MHz": {"r²SCAN": 692, "LAK": 717, "HSE06": 764}, "principal_values_MHz": {"r²SCAN": [633, 647, 796], "LAK": [653, 665, 835], "HSE06": [701, 712, 879]}}, {"nucleus": "¹⁷O of atom 138", "neighbours_(and_how_many_O_each_metal_has)": "In at 2.08 Å (4 O), Ga at 2.10 Å (4 O), Ga at 2.15 Å (5 O), In at 2.24 Å (6 O)", "from_the_defect_Å": 2.33, "in_the_perfect_film": "Ga at 1.80 Å (4 O), Zn at 1.96 Å (4 O), In at 2.10 Å (5 O)", "moved_from_there_Å": 1.6, "spin_in_s,_p_and_d": {"r²SCAN": "0.003 0.064 0.000", "LAK": "0.004 0.066 0.000", "HSE06": "0.004 0.065 0.000"}, "isotropic_coupling_MHz": {"r²SCAN": -29.2, "LAK": -32.9, "HSE06": -28.7}, "principal_values_MHz": {"r²SCAN": [-16.8, -16.9, -53.8], "LAK": [-20.8, -21.0, -56.9], "HSE06": [-15.8, -16.0, -54.3]}}, {"nucleus": "¹⁷O of atom 98", "neighbours_(and_how_many_O_each_metal_has)": "Ga at 1.93 Å (4 O), In at 2.20 Å (4 O), In at 2.31 Å (6 O), In at 2.35 Å (6 O)", "from_the_defect_Å": 2.48, "in_the_perfect_film": "Ga at 1.89 Å (4 O), In at 2.20 Å (5 O), In at 2.23 Å (6 O), In at 2.35 Å (5 O)", "moved_from_there_Å": 0.18, "spin_in_s,_p_and_d": {"r²SCAN": "0.006 0.053 0.000", "LAK": "0.007 0.057 0.000", "HSE06": "0.007 0.052 0.000"}, "isotropic_coupling_MHz": {"r²SCAN": -56.7, "LAK": -59.0, "HSE06": -57.9}, "principal_values_MHz": {"r²SCAN": [-46.6, -46.6, -77.1], "LAK": [-48.7, -49.3, -78.9], "HSE06": [-47.4, -47.6, -78.7]}}, {"nucleus": "¹¹⁵In of atom 18", "neighbours": "O at 2.03, 2.06, 2.18, 2.19 and 2.58 Å; nearest metal In at 3.18 Å", "from_the_defect_Å": 2.13, "in_the_perfect_film": "O at 2.07, 2.07, 2.10, 2.18 and 2.23 Å; nearest metal In at 3.15 Å", "moved_from_there_Å": 0.23, "spin_in_s,_p_and_d": {"r²SCAN": "0.006 0.006 0.003", "LAK": "0.005 0.005 0.004", "HSE06": "0.007 0.006 0.003"}, "isotropic_coupling_MHz": {"r²SCAN": 199, "LAK": 141, "HSE06": 187}, "principal_values_MHz": {"r²SCAN": [188, 191, 218], "LAK": [130, 133, 162], "HSE06": [175, 178, 208]}}, {"nucleus": "¹¹⁵In of atom 23", "neighbours": "O at 2.05, 2.08, 2.09 and 2.09 Å; nearest metal Zn at 3.15 Å", "from_the_defect_Å": 4.49, "in_the_perfect_film": "O at 2.04, 2.09, 2.09 and 2.10 Å; nearest metal Zn at 3.18 Å", "moved_from_there_Å": 0.04, "spin_in_s,_p_and_d": {"r²SCAN": "0.004 0.002 0.001", "LAK": "0.003 0.002 0.001", "HSE06": "0.004 0.002 0.001"}, "isotropic_coupling_MHz": {"r²SCAN": 125, "LAK": 96, "HSE06": 112}, "principal_values_MHz": {"r²SCAN": [122, 123, 131], "LAK": [92, 93, 102], "HSE06": [108, 109, 118]}}], "ESR_pattern's_standard_deviation_mT": {"whole": {"r²SCAN": 212.2, "LAK": 205.3, "HSE06": 223.5}, "without_the_nucleus_that_adds_most": {"r²SCAN": 75.9, "LAK": 76.4, "HSE06": 82.3}}, "run_times": ["r²SCAN single point with spin, and hyperfine couplings, in VASP (161 atoms): 1,948 s on 16 vCPUs (AMD EPYC).", "LAK single point with spin, and hyperfine couplings, in VASP (161 atoms): 2,893 s on 16 vCPUs (AMD EPYC).", "HSE06 single point with spin, and hyperfine couplings, in VASP (161 atoms): 2,742 s on 32 vCPUs (Intel Xeon)."]}